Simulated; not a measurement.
{"formula": "C12H8N2O4S3", "space_group": "P2_12_12", "property": "effective masses", "method": {"name": "r²SCAN+rVV10 without spin–orbit coupling or phonons, as the bare bands' conductivity masses, averaged over each edge's carriers at 300 K", "program": "The DFT code and BoltzTraP2 26.3.1"}, "notes": ["A carrier's mass is the harmonic mean over directions.", "The distance to the next band is the least at one k-point, among the states within 0.1 eV of the edge.", "A density-of-states mass gives the effective density of states at 300 K, and can lie under the conductivity mass where a band isn't parabolic.", "Values are capped at 50 mₑ. A heavier mass is only rough, and the interpolation's noise can make it far too light.", "Coordinates of k are in the reciprocal axes of the conventional cell.", "The remaining notes are on the crystal's structure and ground state.", "In a crystal of molecules, the gap in r²SCAN+rVV10 was typically 35 to 45% narrower than by G₀W₀ in our tests."], "caution": "Some of these results are doubtful; see the notes after them.", "values": {"electron_mass_mₑ": "over 50", "electron_masses_by_direction_mₑ": {"along b": "over 50", "along a": "over 50", "along c": "over 50"}, "electron_density_of_states_mass_mₑ": 24, "effective_density_of_conduction_states_at_300_K_per_cm3": 3e+21, "conduction_bottom_at": "zone-boundary point k = (0.5, 0.5, 0.5)", "distance_to_the_next_conduction_band_eV": 0.0, "hole_mass_mₑ": 9.2, "hole_masses_by_direction_mₑ": {"along c": 5.4, "along a": 14, "along b": 15}, "hole_density_of_states_mass_mₑ": 11, "effective_density_of_valence_states_at_300_K_per_cm3": 9.5e+20, "valence_top_at": "Γ", "distance_to_the_next_valence_band_eV": 0.0}, "structure": {"cell": {"a": 11.942, "b": 13.364, "c": 4.045}, "sites": [["C", "4c", 0.1064, 0.3971, 0.2496], ["C", "4c", 0.1536, 0.4709, 0.449], ["C", "4c", 0.1686, 0.8838, 0.5366], ["C", "4c", 0.1707, 0.3161, 0.1578], ["C", "4c", 0.2189, 0.8091, 0.7337], ["C", "4c", 0.2356, 0.9651, 0.4502], ["H", "4c", 0.0206, 0.4018, 0.165], ["H", "4c", 0.1045, 0.5346, 0.5289], ["H", "4c", 0.1374, 0.2575, 0.0013], ["H", "4c", 0.2016, 0.0236, 0.2949], ["O", "4c", 0.0615, 0.7115, 0.713], ["O", "4c", 0.1977, 0.662, 0.0261], ["N", "4c", 0.1563, 0.7222, 0.8316], ["S", "2a", 0, 0, 0.1221], ["S", "4c", 0.0266, 0.8741, 0.4101]], "relaxed_in": "r²SCAN+rVV10", "starting_structure": "a measured one from the Crystallography Open Database"}, "ground_state": {"method": "r²SCAN+rVV10", "program": "dft", "energy_above_hull_meV_per_atom": 447, "magnetic_order": "none"}, "notes_on_the_results": {"notes": ["Electrons, whose edge lies at the zone-boundary point k = (0.5, 0.5, 0.5): 56 mₑ along b, 70 along a and 92 along c, with a harmonic mean of 70. Their density-of-states mass, with all bands and valleys, is 24.4 mₑ. Two bands meet at the edge, to within 5 meV.", "HSE06 puts the conduction bottom at Γ, so the electrons' masses may differ from these."], "on_the_method": {"known_error": "We have no test on crystals of molecules or on bands as narrow as its electrons' and holes', whose masses depend strongly on the functional, and whose real carriers often hop as small polarons."}}, "run_times": {"this_property": ["r²SCAN+rVV10 single point with band energies, 6 runs (58 atoms, 20 k-points): from 17 s (bands at 1 k-point) to 3.7 min (bands at 320 k-points) on 16 vCPUs (Intel Xeon), summing to 11 min.", "BoltzTraP2, band interpolation and Boltzmann transport (58 atoms, 8 bands, 252 irreducible k-points): 3 s on 4 vCPUs (AMD EPYC).", "Together these used 3.0 vCPU-hours."]}}